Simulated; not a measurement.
{"formula": "Ba3AgI2", "space_group": "C2/m", "property": "Bader charges", "method": {"name": "r²SCAN+rVV10, with Bader's analysis of the density", "program": "our DFT code", "known_error": "In our tests on over 100 crystals, our DFT code's and VASP's mean charges of an element differed by 0.01 e in the median, and by about 0.3 e at most, in perchlorates, where our DFT code's match a calculation with all the electrons."}, "notes": ["A Bader charge is not an oxidation state: in a salt it's usually smaller, and in an alloy it also counts how the atoms share the space.", "Our own script averages the atoms' charges, and gives any maximum of the density on a bond between two like atoms of a non-metal or metalloid to those atoms.", "Electrons between the atoms, as in an electride, count as an atom's unless the density has a maximum there.", "The values leave out spin–orbit coupling.", "The remaining notes are on the crystal's structure and ground state.", "r²SCAN+rVV10 puts Cu's and Ag's filled d levels too high, so such a compound's gap is typically 1 to 2 eV too narrow, and can close."], "structure": {"cell": {"a": 8.313, "b": 14.364, "c": 8.956, "beta": 108.17}, "sites": [["Ag", "4g", 0, 0.3313, 0], ["Ba", "4i", 0.2765, 0, 0.7761], ["Ba", "8j", 0.2488, 0.3246, 0.769], ["I", "2a", 0, 0, 0], ["I", "2d", 0, 0.5, 0.5], ["I", "4h", 0, 0.157, 0.5]], "relaxed_in": "r²SCAN+rVV10", "starting_structure": "a calculated one from the Alexandria database"}, "values": {"mean_charges_e": {"Ag": -1.69, "Ba": 1.2, "I": -0.96}, "mean_basin_volumes_Å3": {"Ag": 50.5, "Ba": 32.6, "I": 52.9}}, "ground_state": {"method": "r²SCAN+rVV10", "program": "our DFT code", "energy_above_hull_meV_per_atom": 18, "magnetic_order": "none"}, "run_times": {"this_property": ["Our DFT code, r²SCAN+rVV10 single point with Bader charges (12 atoms, 180 k-points): 46 s on 16 vCPUs (Intel Xeon)."]}}